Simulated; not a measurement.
{"title": "Selective deposition: binding and first reactions of BCl₃ [boron trichloride] on amorphous SiO₂ with 4.1 OH per nm²", "notation": "A star marks what is bound to the surface.", "series": [{"series": "Selective deposition: BCl₃ [boron trichloride] on each surface", "what_changes": "the surface"}, {"series": "Selective deposition: each precursor on amorphous SiO₂ with 4.1 OH per nm²", "what_changes": "the precursor"}], "method": {"slab": "The slab was cut from a glass that the learned potential PET-MAD-S 1.6 quenched from the melt, and that r²SCAN+rVV10 relaxed to zero stress. Its lower part is held, and the cut bonds there are capped with H or OH. That potential chose which silanols to condense, and annealed the top, and r²SCAN+rVV10 then chose among several forms. For this record DFT relaxed all but the 34 held atoms of the slab's 101 (Si₂₉H₁₂O₆₀), in a periodic cell of 12.05 by 12.04 Å at 91° (1.45 nm²) that is 27.5 Å high.", "dft": "Plane-wave PAW DFT in our DFT code, with a cutoff of 540 eV (around which the plane waves fade out), the Γ point alone, Gaussian smearing of 0.01 eV and a dipole correction. Each gas is one molecule in a box, at the same cutoff. Structures were converged on r²SCAN+rVV10's own forces, to 0.03 eV/Å unless a doubt says otherwise, by our optimiser, in which a learned potential only chooses the next point. Each energy is then a single point with a search for lower electronic states, magnetic ones included. The values in HSE06-D3(BJ), optB88-vdW, rev-vdW-DF2 and ωB97M-V are such single points on r²SCAN+rVV10's structures, and not those methods' own minima or saddles. VASP 6.6.1 repeated r²SCAN+rVV10's single points, with its own PAW datasets and a cutoff of 600 eV.", "search_for_poses": "Poses of the whole molecule were proposed by the learned potential PET-MAD-S 1.6.0 and another learned potential, from 208 starts and by brief heating. DFT relaxed 6 of the lowest. The bound state is the lowest that stayed whole, of those and of the reactions' own starts, and a lower one may exist.", "search_for_reactions": "The sorts of reaction were chosen by rule, from the molecule's groups and the face's sites. Each was searched with the potential PET-MAD (PET-MAD-S 1.6, learned from r²SCAN without spin), with D3(BJ) added, from many docked starts at a few sites of each kind and from the lowest poses, by climbing from half-made bonds and by driving them. A second search with a learned potential proposed further paths. DFT followed the likeliest paths of the likeliest sorts, going by their tops and by how firmly their products are held. A product is its own path's, and a lower one may lie at another site. A saddle has a negative curvature in DFT, and was followed down on both sides. No barrier was searched for between the gas, the bound state and a path's own start. A lower path, or another reaction altogether, may exist.", "warnings": "The optimiser's points go through the program's interface for dynamics, which can warn of a trajectory's energy whenever the search jumps to an unrelated structure. A real change of electronic state at a given structure shows against its single point, and is then listed as a doubt.", "states": "All of these are r²SCAN+rVV10's, unless a key names another method. An atom's number is its place in the cell, and a bonded neighbour is any atom within about 1.3 times the sum of the covalent radii, which at a saddle can be a mere contact. Energies count from the surface before the step, with any arriving gas far away. An imaginary wavenumber is from DFT's curvature along a direction that the optimiser's model gave, so its size is a lower limit. A slab's gap and edges are those of the whole thin slab at its k-points, surface states and underside included, so they aren't the material's own. Where a molecule has no bound empty level, its LUMO is a state of its box. The dipole is the whole cell's, and is positive where its positive end is on top. Lists of vibrations hold the other atoms still, and so can give a smaller imaginary one. Positions are those of the molecule and the atoms that hold it, with the vacuum along +z."}, "known_errors": ["This method's transition states missed our check against measurements: r²SCAN+rVV10 put 18 of 19, mostly of small molecules on silicon and metals, lower against the gas than experiments do, and was off by 0.38 eV on average (76% of their mean size, or 3.7 decades in a rate at 250 °C), and rev-vdW-DF2 by 0.30 eV (59%). A second check judged r²SCAN+rVV10's mean errors by pass marks that we fixed beforehand. Its measurements are mostly of small molecules, and its desorptions mostly of weakly bound ones, near 200 K. The 55 free-energy barriers to desorption from metals were 22% off, mostly too high, which passes, but is no better than guessing one value for all (rev-vdW-DF2 was 30% off, mostly too low, and misses). Without Au and Ag r²SCAN+rVV10's error is 32%, which would miss. The 31 on bare oxides and graphite were 18% off, which passes (rev-vdW-DF2 was 29% off, and misses). The 20 prefactors of desorption were 1.5 decades off, mostly too high, which only just passes, but is no better than guessing one value for all. The 16 free-energy barriers to a first reaction on metals were 26% off, mostly too low, which misses (rev-vdW-DF2 was 26% off, mostly too low, and misses). The 14 free-energy barriers to a layer's decomposition on metals were 51% off, mostly too high, which misses, and is no better than guessing one value for all (rev-vdW-DF2 was 50% off, and misses). The worst was four times too high, in a perfect layer that left its fragments no free site, and 3 more layers gave no value. The 10 chances that a precursor reacts at a collision were 4.2 decades off, too high in 8, which misses, and is no better than guessing one value for all (rev-vdW-DF2 was 4.0 decades off, too high in 8, and misses). About half of those references are our estimates from the dose that saturates a face, whereas the calculation is for its best site. The 12 chances that H₂ or CH₄ reacts at a collision with a metal were 1.6 decades off, too high in 12, which passes (rev-vdW-DF2 was 1.0 decades off, too high in 10, and passes). The 43 full layers' densities were 27% off, which misses. On metals the outcome was right for 42 of 43 molecules that react on heating, and 18 of 27 that leave whole, which misses. Another 5 of its slowest cases hadn't ended. No rate was checked for a precursor of Mo, Ru or Hf, on a native oxide, or for any precursor on a layer.", "In r²SCAN+rVV10, 39 bound states moved by 0.02 eV on average (1% of the binding), and by 0.2 eV at most. The tops of 34 fastest reactions moved by 0.11 eV (11% of the barrier): four were lower by 0.1 to 0.5 eV, and three were higher, the worst by 0.8 and 1.2 eV. Once a slower reaction's top fell by 0.5 eV, which made it the fastest. Both searches share their potentials and their rules for sites, so they can miss the same path.", "Outside the rates, energies are electronic ones, extrapolated to no smearing, with no zero-point, thermal or entropy terms and no spin–orbit coupling. They hold for this slab and coverage, and the slab's size wasn't varied for this case.", "The face is one ideal slab, without steps, defects or impurities other than any that its description names, and it carries one such molecule in each cell.", "These are calculated steps on ideal slabs, and no forecast of whether or where a film grows, even where the methods agree. A rule that we built on such steps called 22 of 50 published cases of selective deposition rightly (44%), where always saying “no selectivity” gets 25.", "The SiO₂ slab isn't in its lowest form. The values here count from the slab as it was prepared, unless they say otherwise."], "doubts": ["This is one patch of 1.5 nm² of one glass, whose sites differ from each other and from other patches'. It has strained small rings, and hollows about 5 Å deep."], "binding": {"value": {"quantity": "adsorption energy, which is negative where it binds. With its sign turned it's the barrier to desorption, if none lies in the way of adsorption", "eV": {"r²SCAN+rVV10": -0.84, "HSE06-D3(BJ)": -0.87, "optB88-vdW": -0.78, "rev-vdW-DF2": -0.71, "ωB97M-V": -0.8, "r²SCAN+rVV10 in VASP": -0.81}, "agreement": "The slab's 5 methods with dispersion agree on the sign, and span 0.16 eV, or 19% of r²SCAN+rVV10's value."}, "relaxed_poses_above_the_lowest_in_r²SCAN+rVV10_eV": "0.00, 0.00, 0.07, 0.27, 0.28, 0.30. These are the relaxations' own energies, before any search for a lower magnetic state.", "held_by": "1 bond between its B and the face's O and 3 hydrogen bonds between its Cl and the face's H", "shortest_distances_Å": {"its B to the face's O": 1.53, "its Cl to the face's H": 2.31}, "its_most_stretched_bond": "B–Cl, by 9%", "states": {"the surface alone": {"bonded_neighbours_Å": {"Si74": "O98 1.59, O77 1.61, O78 1.64, O63 1.65", "O98": "H99 0.98, Si74 1.59"}, "bader_charges_e": {"Si74": 3.35, "O98": -1.49}, "gap_eV": {"r²SCAN+rVV10": 6.22, "HSE06-D3(BJ)": 7.34}, "band_edges_from_the_vacuum_eV": {"r²SCAN+rVV10": {"highest_filled": -8.15, "lowest_empty": -1.93}, "HSE06-D3(BJ)": {"highest_filled": -9.09, "lowest_empty": -1.75}}, "dipole_e_Å": -0.49}, "the free molecule": {"bonded_neighbours_Å": {"B102": "Cl103 1.74, Cl104 1.74, Cl105 1.74", "Cl103": "B102 1.74"}, "bader_charges_e": {"B102": 2.12, "Cl103": -0.71}, "homo_lumo_gap_eV": {"r²SCAN+rVV10": 5.6, "HSE06-D3(BJ)": 6.52}}, "the bound molecule": {"bonded_neighbours_Å": {"Si74": "O77 1.60, O78 1.61, O63 1.63, O98 1.66", "O98": "H99 1.08, B102 1.53, Si74 1.66", "B102": "O98 1.53, Cl105 1.81, Cl104 1.83, Cl103 1.89", "Cl103": "B102 1.89"}, "bader_charges_e": {"Si74": 3.35, "O98": -1.57, "B102": 2.16, "Cl103": -0.71, "sum over the atoms from the gas": 0.01}, "gap_eV": {"r²SCAN+rVV10": 5.49, "HSE06-D3(BJ)": 6.36}, "dipole_e_Å": -0.99}}, "vibrations": {"method": "r²SCAN+rVV10, harmonic, with imaginary wavenumbers written as negative", "moving_atoms": "HBCl3O", "zero_point_energy_less_the_reactants_eV": -0.0, "wavenumbers_per_cm": [1924, 1539, 1038, 841, 816, 730, 670, 502, 358, 345, 267, 226, 168, 128, 109, 72, 58, 50]}, "positions_Å": "O63 7.21 2.81 13.51; Si74 7.46 1.81 14.77; O77 6.21 0.83 14.91; O78 8.77 0.86 14.79; O98 7.58 2.89 16.03; H99 7.62 3.93 15.76; B102 8.00 2.69 17.48; Cl103 9.85 3.08 17.56; Cl104 7.08 3.94 18.46; Cl105 7.68 0.98 17.95"}, "reactions": [{"sort": "exchange of its Cl with the face's O–H", "equation": "O–H* + BCl₃ → O–BCl₂* + HCl", "reacting_bonds": {"where_the_path's_search_began": "at an OH bonded to one Si, with the proton of a neighbour, an OH bonded to one Si", "bonds_to_form": ["H97–Cl103", "B102–O98"], "bonds_to_break": ["O96–H97"], "pairs_that_the_search_drew_together": ["H99–O96"], "bonds_free_to_break_or_stay": ["B102–Cl103", "O98–H99"]}, "outcome": "One saddle was found on the path. The product has a lower form, which DFT relaxed from another start, and the way to it wasn't calculated.", "values": [{"quantity": "barrier, from the bound molecule to the highest saddle", "eV": {"r²SCAN+rVV10": 0.3, "HSE06-D3(BJ)": 0.38, "optB88-vdW": 0.29, "rev-vdW-DF2": 0.3, "ωB97M-V": 0.37, "r²SCAN+rVV10 in VASP": 0.28}, "agreement": "The slab's 5 methods with dispersion span 0.09 eV, or 30% of r²SCAN+rVV10's value."}, {"quantity": "energy of the highest saddle, from the reactants apart", "eV": {"r²SCAN+rVV10": -0.54, "HSE06-D3(BJ)": -0.49, "optB88-vdW": -0.49, "rev-vdW-DF2": -0.41, "ωB97M-V": -0.43, "r²SCAN+rVV10 in VASP": -0.53}, "agreement": "The slab's 5 methods with dispersion agree on the sign, and span 0.13 eV, or 24% of r²SCAN+rVV10's value."}, {"quantity": "reaction energy with all the products on the surface, from the reactants apart", "eV": {"r²SCAN+rVV10": -0.86, "HSE06-D3(BJ)": -0.83, "optB88-vdW": -0.88, "rev-vdW-DF2": -0.75, "ωB97M-V": -0.85, "r²SCAN+rVV10 in VASP": -0.86}, "agreement": "The slab's 5 methods with dispersion agree on the sign, and span 0.13 eV, or 15% of r²SCAN+rVV10's value."}, {"quantity": "reaction energy with the by-product in the gas, from the reactants apart", "eV": {"r²SCAN+rVV10": -0.47, "HSE06-D3(BJ)": -0.47, "optB88-vdW": -0.5, "rev-vdW-DF2": -0.42, "ωB97M-V": -0.54, "r²SCAN+rVV10 in VASP": -0.47}, "agreement": "The slab's 5 methods with dispersion agree on the sign, and span 0.12 eV, or 26% of r²SCAN+rVV10's value."}, {"quantity": "the same, with the product in its settled form", "eV": {"r²SCAN+rVV10": -0.63, "HSE06-D3(BJ)": -0.65, "optB88-vdW": -0.6, "rev-vdW-DF2": -0.52, "ωB97M-V": -0.71, "r²SCAN+rVV10 in VASP": -0.59}, "agreement": "The slab's 5 methods with dispersion agree on the sign, and span 0.19 eV, or 30% of r²SCAN+rVV10's value."}, {"quantity": "desorption energy of the by-product, which includes the surface's relaxation afterwards, with no barrier searched for", "eV": {"r²SCAN+rVV10": 0.4, "HSE06-D3(BJ)": 0.36, "optB88-vdW": 0.38, "rev-vdW-DF2": 0.33, "ωB97M-V": 0.32, "r²SCAN+rVV10 in VASP": 0.39}, "agreement": "The slab's 5 methods with dispersion agree on the sign, and span 0.08 eV, or 20% of r²SCAN+rVV10's value."}], "states": [{"state": "the path's start", "is": "a minimum", "energy_eV": -0.77, "lengths_Å": {"H97–Cl103": 2.61, "B102–O98": 1.56, "O96–H97": 0.98, "H99–O96": 1.43, "B102–Cl103": 1.9, "O98–H99": 1.05}, "bonded_neighbours_Å": {"O96": "H97 0.98, Si72 1.64", "H97": "O96 0.98", "O98": "H99 1.05, B102 1.56, Si74 1.66", "H99": "O98 1.05", "B102": "O98 1.56, Cl104 1.80, Cl105 1.81, Cl103 1.90", "Cl103": "B102 1.90"}, "bader_charges_e": {"O96": -1.45, "H97": 0.66, "O98": -1.55, "H99": 0.68, "B102": 2.15, "Cl103": -0.71, "sum over the atoms from the gas": -0.01}, "gap_eV": {"r²SCAN+rVV10": 4.99, "HSE06-D3(BJ)": 5.85}, "dipole_e_Å": -1.15}, {"state": "the saddle", "is": "a saddle", "energy_eV": -0.54, "lengths_Å": {"H97–Cl103": 1.82, "B102–O98": 1.42, "O96–H97": 1.05, "H99–O96": 1.02, "B102–Cl103": 2.25, "O98–H99": 1.54}, "angles_deg": {"O96–H97–Cl103": 156, "B102–Cl103–H97": 82, "Cl103–B102–O98": 99, "H99–O98–B102": 110}, "imaginary_wavenumber_per_cm": 158, "bonded_neighbours_Å": {"O96": "H99 1.02, H97 1.05, Si72 1.68", "H97": "O96 1.05", "O98": "B102 1.42, Si74 1.63", "H99": "O96 1.02", "B102": "O98 1.42, Cl104 1.78, Cl105 1.79, Cl103 2.25", "Cl103": "B102 2.25"}, "bader_charges_e": {"O96": -1.43, "H97": 0.63, "O98": -1.64, "H99": 0.69, "B102": 2.17, "Cl103": -0.64}, "gap_eV": {"r²SCAN+rVV10": 5.38, "HSE06-D3(BJ)": 6.24}, "dipole_e_Å": -1.07}, {"state": "the path's end", "is": "a minimum", "energy_eV": -0.86, "lengths_Å": {"H97–Cl103": 1.33, "B102–O98": 1.35, "O96–H97": 1.66, "H99–O96": 0.97, "B102–Cl103": 3.26, "O98–H99": 1.83}, "bonded_neighbours_Å": {"O96": "H99 0.97, Si72 1.63", "H97": "Cl103 1.33", "O98": "B102 1.35, Si74 1.64", "H99": "O96 0.97", "B102": "O98 1.35, Cl104 1.75, Cl105 1.75", "Cl103": "H97 1.33"}, "bader_charges_e": {"O96": -1.45, "H97": 0.42, "O98": -1.65, "H99": 0.65, "B102": 2.25, "Cl103": -0.44}, "gap_eV": {"r²SCAN+rVV10": 6.23, "HSE06-D3(BJ)": 7.15}, "dipole_e_Å": -0.65}, {"state": "the surface after the step", "is": "a minimum", "lengths_Å": {"B102–O98": 1.35, "H99–O96": 0.97, "O98–H99": 1.82}, "bonded_neighbours_Å": {"O96": "H99 0.97, Si72 1.62", "O98": "B102 1.35, Si74 1.64", "H99": "O96 0.97", "B102": "O98 1.35, Cl104 1.75, Cl105 1.75"}, "bader_charges_e": {"O96": -1.48, "O98": -1.64, "H99": 0.65, "B102": 2.24}, "gap_eV": {"r²SCAN+rVV10": 6.2, "HSE06-D3(BJ)": 7.23}, "band_edges_from_the_vacuum_eV": {"r²SCAN+rVV10": {"highest_filled": -8.27, "lowest_empty": -2.07}, "HSE06-D3(BJ)": {"highest_filled": -9.09, "lowest_empty": -1.86}}, "dipole_e_Å": -0.62}, {"state": "the leaving gas", "is": "a molecule of HCl", "lengths_Å": {"H97–Cl103": 1.28}, "bonded_neighbours_Å": {"H97": "Cl103 1.28", "Cl103": "H97 1.28"}, "bader_charges_e": {"H97": 0.29, "Cl103": -0.29}, "homo_lumo_gap_eV": {"r²SCAN+rVV10": 7.77, "HSE06-D3(BJ)": 8.29}}, {"state": "the settled product", "bonded_neighbours_Å": {"O96": "B102 1.37, Si72 1.61", "O98": "H99 0.97, B102 1.59, Si74 1.71", "H99": "O98 0.97", "B102": "O96 1.37, O98 1.59, Cl105 1.85, Cl104 1.88"}, "bader_charges_e": {"O96": -1.67, "O98": -1.47, "H99": 0.66, "B102": 2.27}, "gap_eV": {"r²SCAN+rVV10": 6.13, "HSE06-D3(BJ)": 7.0}, "dipole_e_Å": -0.45}], "vibrations_at_its_top": {"method": "r²SCAN+rVV10, harmonic, with imaginary wavenumbers written as negative", "moving_atoms": "H3BCl3O2", "zero_point_energy_less_the_reactants_eV": -0.06, "wavenumbers_per_cm": [3679, 2844, 2289, 1588, 1114, 947, 871, 831, 768, 749, 703, 650, 506, 479, 349, 334, 271, 233, 220, 198, 159, 134, 128, 69, 50, 41, -154]}, "positions_Å": {"the saddle": "Si72 8.24 6.47 14.73; Si74 7.35 1.82 14.81; O96 8.16 5.04 15.61; H97 8.89 4.66 16.26; O98 7.19 2.84 16.07; H99 7.47 4.29 15.63; B102 7.52 2.66 17.44; Cl103 9.63 3.45 17.40; Cl104 6.69 3.80 18.52; Cl105 7.72 0.97 17.99", "the surface after the step": "Si72 8.25 6.41 14.71; Si74 7.41 1.79 14.82; O96 8.49 5.05 15.55; O98 7.24 2.74 16.15; H99 7.76 4.45 15.78; B102 7.18 2.47 17.48; Cl104 6.91 3.80 18.58; Cl105 7.38 0.84 18.09"}}], "rates": {"about": "Rates are by transition-state theory, from each named method's energies on r²SCAN+rVV10's structures, with a value for each temperature. The spread is the range of the methods' logarithms. rev-vdW-DF2 and optB88-vdW are close kin, so their agreement shows little. Gases are ideal, with their translation, rigid rotation, symmetry number and spin. Calculated vibrations are r²SCAN+rVV10's harmonic ones, of the whole molecule and of the surface's light atoms that it engages. A small imaginary one counts as real, and any under 50 cm⁻¹ is raised to that. Every site is taken to cover 0.2 nm², to match the calculated one, to ignore its neighbours and to trap each molecule that strikes it while it's empty. Desorption follows from that by detailed balance. “At once” marks a constant over kT/h, about 10¹³ s⁻¹, where this theory fails and no spread is given. A reaction's rate is how fast an unreacted site is converted for good, if that were its only reaction. A product can fall back until its by-product leaves, or until a further step uses it up, which is assumed to take a second. Only the time that a site spends unreacted is counted, so a rate can exceed that step's. The rate includes the wait for a molecule, so it can't exceed the collisions, and methods that all reach that limit may still differ on the barrier. Tunnelling, other conformers and a weakly bound molecule's free gliding are left out, so the spread isn't the whole error. These are single steps on an ideal face, and not rates of growth.", "celsius": [150, 250, 350, 450], "gas_pressure_Pa": 10, "log10_collisions_with_a_site_per_second": [4.4, 4.3, 4.3, 4.3], "the_whole_molecule": {"vibrations": "calculated", "entropy_of_adsorption_J_per_mol_K_at_250_C_and_1_bar": -176, "desorption": {"log10_prefactor_per_second_at_250_C": 17.3, "arrhenius_activation_energy_eV_at_250_C": {"r²SCAN+rVV10": 0.78, "rev-vdW-DF2": 0.66, "optB88-vdW": 0.72, "HSE06-D3(BJ)": 0.81, "ωB97M-V": 0.74}, "log10_rate_constant_per_second": {"r²SCAN+rVV10": [8.0, 9.8, 11.0, 11.8], "rev-vdW-DF2": [9.4, 11.0, 12.0, 12.7], "optB88-vdW": [8.7, 10.3, 11.4, 12.2], "HSE06-D3(BJ)": [7.6, 9.4, 10.7, 11.6], "ωB97M-V": [8.4, 10.1, 11.3, 12.1], "spread": [1.8, 1.6, 1.3, 1.1]}}, "log10_share_of_sites_taken_if_it_did_not_react": {"r²SCAN+rVV10": [-3.6, -5.4, -6.7, -7.5], "rev-vdW-DF2": [-5.1, -6.6, -7.7, -8.4], "optB88-vdW": [-4.3, -6.0, -7.2, -8.0], "HSE06-D3(BJ)": [-3.2, -5.1, -6.4, -7.3], "ωB97M-V": [-4.0, -5.8, -7.0, -7.8], "spread": [1.9, 1.5, 1.3, 1.1]}}, "reactions": [{"equation": "O–H* + BCl₃ → O–BCl₂* + HCl", "vibrations": "calculated", "over_its_transition_state_from_the_bound_molecule": {"log10_prefactor_per_second_at_250_C": 13.0, "arrhenius_activation_energy_eV_at_250_C": {"r²SCAN+rVV10": 0.26, "rev-vdW-DF2": 0.27, "optB88-vdW": 0.25, "HSE06-D3(BJ)": 0.34, "ωB97M-V": 0.33}, "log10_rate_constant_per_second": {"r²SCAN+rVV10": [9.9, 10.5, 10.9, 11.2], "rev-vdW-DF2": [9.8, 10.5, 10.9, 11.2], "optB88-vdW": [10.0, 10.6, 11.0, 11.3], "HSE06-D3(BJ)": [9.0, 9.7, 10.3, 10.6], "ωB97M-V": [9.0, 9.8, 10.3, 10.7], "spread": [1.0, 0.9, 0.7, 0.7]}}, "log10_reverse_rate_constant_per_second": {"r²SCAN+rVV10": [8.0, 8.6, 9.1, 9.4], "rev-vdW-DF2": [7.8, 8.5, 9.0, 9.3], "optB88-vdW": [7.1, 8.0, 8.5, 9.0], "HSE06-D3(BJ)": [7.8, 8.5, 9.0, 9.3], "ωB97M-V": [6.7, 7.6, 8.3, 8.7], "spread": [1.3, 1.0, 0.8, 0.7]}, "desorption_of_its_by_product": {"log10_prefactor_per_second_at_250_C": 15.4, "arrhenius_activation_energy_eV_at_250_C": {"r²SCAN+rVV10": 0.32, "rev-vdW-DF2": 0.25, "optB88-vdW": 0.3, "HSE06-D3(BJ)": 0.29, "ωB97M-V": 0.25}, "log10_rate_constant_per_second": {"r²SCAN+rVV10": [11.5, 12.3, 12.7, 13.1], "rev-vdW-DF2": [12.3, 12.9, "at once", "at once"], "optB88-vdW": [11.7, 12.4, 12.9, "at once"], "HSE06-D3(BJ)": [12.0, 12.6, 13.0, "at once"], "ωB97M-V": [12.4, 13.0, "at once", "at once"], "spread": [0.9, 0.7, null, null]}}, "log10_chance_that_a_colliding_molecule_reacts_before_it_leaves": {"r²SCAN+rVV10": [0.0, -0.1, -0.3, -0.7], "rev-vdW-DF2": [-0.1, -0.6, -1.1, -1.5], "optB88-vdW": [0.0, -0.2, -0.6, -1.0], "HSE06-D3(BJ)": [0.0, -0.2, -0.6, -1.0], "ωB97M-V": [-0.1, -0.5, -1.0, -1.4], "spread": [0.1, 0.5, 0.8, 0.8]}, "log10_rate_per_site_per_second": {"r²SCAN+rVV10": [4.4, 4.3, 4.0, 3.6], "rev-vdW-DF2": [4.2, 3.7, 3.2, 2.7], "optB88-vdW": [4.4, 4.1, 3.7, 3.3], "HSE06-D3(BJ)": [4.4, 4.2, 3.7, 3.3], "ωB97M-V": [4.3, 3.8, 3.3, 2.9], "spread": [0.2, 0.6, 0.8, 0.9]}}]}, "run_times": ["relaxations with a learned potential, and not DFT, 2 runs (105 atoms): 1 to 48 s each on one shared H100.", "anneals by molecular dynamics, and relaxations with a learned potential, and not DFT, 2 runs (103 to 105 atoms): 36 to 89 s each on one shared H100.", "search for poses with the learned potential PET-MAD-S 1.6.0 and D3 (105 atoms): 1,223 s on 16 vCPUs (AMD EPYC).", "r²SCAN+rVV10 relaxation in our DFT code, with the learned potential PET-MAD choosing the steps, 11 runs (101 to 105 atoms): 42 to 146 s each on 16 vCPUs (AMD EPYC, Intel Xeon).", "r²SCAN+rVV10 single point in our DFT code, with a search for lower electronic states, 9 runs (101 to 105 atoms): 39 to 156 s each on 16 vCPUs (AMD EPYC, Intel Xeon).", "r²SCAN+rVV10 relaxation of a molecule in our DFT code, with the learned potential PET-MAD choosing the steps, 2 runs (2 to 4 atoms): 15 to 43 s each on 8 vCPUs (AMD EPYC, Intel Xeon).", "r²SCAN+rVV10 single point of a molecule in our DFT code, with a search for lower electronic states, 2 runs (2 to 4 atoms): 28 to 37 s each on 8 vCPUs (Intel Xeon).", "search for the step's paths with the learned potential PET-MAD and D3(BJ) (105 atoms): 3,442 s on 16 vCPUs (AMD EPYC).", "first guesses at the step's saddles with the learned potential PET-MAD and D3(BJ) (105 atoms): 201 s on 16 vCPUs (Intel Xeon).", "searches for saddles and their ends with a learned potential, and not DFT, 3 runs (105 atoms): 19 to 188 s each on one shared H100.", "checks of the proposed structures with the learned potential PET-MAD and D3(BJ) (105 atoms): 495 s on 8 vCPUs (AMD EPYC).", "r²SCAN+rVV10 search for saddles and their ends in our DFT code, with the learned potential PET-MAD choosing the steps (105 atoms): 719 s on 32 vCPUs (Intel Xeon).", "rev-vdW-DF2 single point of a molecule in our DFT code, with a search for lower electronic states, 2 runs (2 to 4 atoms): 15 to 19 s each on 8 vCPUs (AMD EPYC, Intel Xeon).", "optB88-vdW single point of a molecule in our DFT code, with a search for lower electronic states, 2 runs (2 to 4 atoms): 15 to 19 s each on 8 vCPUs (AMD EPYC, Intel Xeon).", "HSE06-D3(BJ) single point of a molecule in our DFT code, with a search for lower electronic states, 2 runs (2 to 4 atoms): 16 to 18 s each on 8 vCPUs (AMD EPYC, Intel Xeon).", "ωB97M-V single point of a molecule in our DFT code, with a search for lower electronic states, 2 runs (2 to 4 atoms): 37 to 57 s each on 8 vCPUs (AMD EPYC, Intel Xeon).", "rev-vdW-DF2 single point in our DFT code, with a search for lower electronic states, 3 runs (101 to 105 atoms): 26 to 50 s each on 16 vCPUs (AMD EPYC, Intel Xeon).", "optB88-vdW single point in our DFT code, with a search for lower electronic states, 3 runs (101 to 105 atoms): 37 to 93 s each on 16 vCPUs (AMD EPYC, Intel Xeon).", "HSE06-D3(BJ) single point in our DFT code, with a search for lower electronic states (101 atoms): 13 s on one H200.", "ωB97M-V single point in our DFT code, with a search for lower electronic states (101 atoms): 24 s on one H200.", "rev-vdW-DF2 single points on 4 structures in our DFT code, with a search for lower electronic states (105 atoms): 351 s on 16 vCPUs (Intel Xeon).", "optB88-vdW single points on 4 structures in our DFT code, with a search for lower electronic states (105 atoms): 353 s on 16 vCPUs (Intel Xeon).", "HSE06-D3(BJ) single points on 4 structures in our DFT code, with a search for lower electronic states (105 atoms): 606 s on 16 vCPUs (AMD EPYC).", "ωB97M-V single points on 4 structures in our DFT code, with a search for lower electronic states (105 atoms): 6,260 s on 16 vCPUs (Intel Xeon).", "r²SCAN+rVV10 force constants by finite differences in our DFT code, 7 runs (101 to 105 atoms): 172 to 1,267 s each on 16 vCPUs (AMD EPYC, Intel Xeon).", "r²SCAN+rVV10 force constants by finite differences in our DFT code, 2 runs (2 to 4 atoms): 72 to 134 s each on 8 vCPUs (AMD EPYC, Intel Xeon).", "HSE06-D3(BJ) single point in our DFT code, with a search for lower electronic states, 2 runs (103 to 105 atoms): 173 to 202 s each on 16 vCPUs (AMD EPYC, Intel Xeon).", "ωB97M-V single point in our DFT code, with a search for lower electronic states, 2 runs (103 to 105 atoms): 669 to 867 s each on 16 vCPUs (Intel Xeon)."]}